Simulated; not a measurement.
{"formula": "VMo2S4", "space_group": "C2/m", "property": "effective masses", "method": {"name": "r²SCAN without spin–orbit coupling or phonons, as the bare bands' conductivity masses, averaged over each edge's carriers at 300 K", "program": "The DFT code and BoltzTraP2 26.3.1", "known_error": "Our tests don't cover masses that fail their checks, or that are from a gap under 0.1 eV."}, "notes": ["The remaining notes are on the crystal's structure and ground state.", "r²SCAN can choose the wrong magnetic order, or give one to a crystal that really has none."], "caution": "Some of these results are doubtful; see the notes after them.", "values": {"electron_mass_mₑ": null, "hole_mass_mₑ": null}, "structure": {"cell": {"a": 13.026, "b": 3.256, "c": 5.961, "beta": 113.73}, "sites": [["V", "2a", 0, 0, 0], ["Mo", "4i", 0.2571, 0, 0.3154], ["S", "4i", 0.1087, 0, 0.4483], ["S", "4i", 0.3616, 0, 0.0229]], "relaxed_in": "r²SCAN", "starting_structure": "a measured one from the Crystallography Open Database"}, "ground_state": {"method": "r²SCAN", "program": "dft", "energy_above_hull_meV_per_atom": 21, "magnetic_order": "antiferromagnetic"}, "notes_on_the_results": {"notes": ["Carrier masses, by BoltzTraP2 on the DFT code's bands in r²SCAN without spin–orbit coupling, whose gap is 0.09 eV. They are averaged over the carriers in all of a band edge's valleys at 300 K, with one relaxation time, and over magnetic domains. The figures in these notes are only a guide, and aren't given as values.", "Electrons: 0.60 mₑ along b, 1.24 at 21° from the normal to the ab plane and 9.15 at 21° from a, with a harmonic mean of 1.16. Their density-of-states mass, with all bands and valleys, is 2.32 mₑ. At the edge's own wavevector, the next band of its spin lies 0.71 eV higher. Among the states within 0.1 eV of the edge, that vertical distance falls to about 0.51 eV.", "Holes: 1.16 mₑ along b, 1.75 normal to the bc plane and 3.70 along c, with a harmonic mean of 1.76. Their density-of-states mass, with all bands and valleys, is 1.95 mₑ. At the edge's own wavevector, the next band of its spin lies 0.40 eV lower. Among the states within 0.1 eV of the edge, that vertical distance falls to about 0.16 eV.", "The magnetic cell is twice as large as the crystal's primitive cell. That folds the bands, so the next band can be the same one, brought from another wavevector.", "With a gap under 0.1 eV the masses are unsure, since a slight error in the levels could close it, or change a light mass greatly.", "The remaining notes are on the crystal's structure and ground state.", "In its magnetic order, a distortion strains the crystal by up to 0.2%, which is averaged out in the structure that is given.", "Calculated moments can open a gap as narrow as this crystal's in one that is really a metal, as r²SCAN's do in TaSe₂, though a real gap may also be wider."]}, "run_times": {"this_property": ["r²SCAN single point with band energies, 5 runs (14 atoms, 210 k-points, spin-polarised): from 28 s (bands at 271 k-points) to 48 s (bands at 320 k-points) on 16 vCPUs (AMD EPYC), summing to 3.0 min.", "BoltzTraP2, band interpolation and Boltzmann transport (14 atoms, 6 bands, 641 irreducible k-points): 11 s on 4 vCPUs (AMD EPYC).", "Together these used 49 vCPU-minutes."]}}